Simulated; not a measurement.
{"formula": "Ga3Al", "space_group": "Cmmm", "property": "surface energy and work function", "of": {"face": "(0 2 1)", "termination": "Ga3Al, with Ga3Al at 2.38 Å beneath it as cut"}, "method": {"name": "r²SCAN on a slab", "program": "dft", "known_error": "In our r²SCAN tests, work functions were 0.2 eV too low on average and up to 0.7 (37 faces of 16 crystals), and five elements' mean surface energies within 21% of measurement; compounds' are untested."}, "notes": ["The surface stress is rough: in our test on one face of a metal, it went from 0.8 to 1.9 N/m with the mesh and the thickness.", "The cut breaks 24.3 Ga–Ga (2.88 to 2.95 Å), 13.9 Ga–Al (2.88 Å) and 3.5 Al–Al (2.95 Å) bonds per nm², for the two new faces together.", "The slab is bare and stoichiometric. A learned potential (PET-OMat) chose its cut and starting positions, from which r²SCAN relaxed it. A reconstruction may have been missed, and no other thickness was tried."], "structure": {"cell": {"a": 5.8, "b": 8.022, "c": 2.947}, "sites": [["Ga", "2a", 0, 0, 0], ["Ga", "4f", 0.25, 0.25, 0.5], ["Al", "2b", 0.5, 0, 0]], "relaxed_in": "r²SCAN", "starting_structure": "a calculated one from the Alexandria database", "slab": {"atoms": 28, "thickness_A": 16.6, "surface_cell": {"a": 5.8, "b": 5.76, "gamma": 120.2}}}, "values": {"surface_energy_J_per_m2": 0.49, "work_function_eV": 4.06, "tensile_surface_stress_averaged_over_directions_N_per_m": 0.5, "outer_atoms_move_out_from_slab_middle_A": {"Ga": -0.07, "Al": -0.23}}, "ground_state": {"method": "r²SCAN", "program": "dft", "energy_above_hull_meV_per_atom": 126, "magnetic_order": "none"}, "run_times": {"this_property": ["The learned potential PET-OMat, first guess at the structure, which DFT may not use (4 atoms): 12 s on 4 vCPUs (AMD EPYC).", "The learned potential PET-OMat, screening and relaxations of candidate slabs, 3 runs (at most 112 atoms): from 29 s (1 face) to 2.8 min (12 faces) on 16 vCPUs (AMD EPYC), summing to 3.8 min.", "r²SCAN relaxation in a fixed cell, 5 runs (cell with vacuum): from 9 s (12 atoms, 104 k-points, 4 steps) to 58 s (32 atoms, 52 k-points, 6 steps) on 16 vCPUs, summing to 3.2 min.", "r²SCAN single point, 6 runs: from 17 s (8 atoms, 1,615 k-points) to 49 s (28 atoms, 100 k-points, cell with vacuum) on 16 vCPUs, summing to 3.1 min.", "r²SCAN single point, 3 runs (4 atoms): from 32 s (2,800 k-points) to 35 s (3,230 k-points) on 4 vCPUs (Intel Xeon), summing to 1.7 min.", "Together these used 2.8 vCPU-hours.", "These runs were for 5 cuts of its faces together."]}}